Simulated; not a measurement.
{"material": "amorphous SiO₂/largely crystalline HfO₂ with an oxide layer of 50% Ca and 50% U", "family": "dipole layers between amorphous silica and largely crystalline hafnia", "design": {"dopant": "U", "codopant": "Ca", "share": 50}, "added_cations_1e14_per_cm2": {"Ca": 3.63, "U": 3.63}, "method": "Learned potentials made this structure. NEP89 quenched the two films, and PET-MAD relaxed them, and then, with every mass set to 25 u, melted the middle of the stack at 5000 K, held it at 3200 K for 4.5 ps, cooled it to 1400 K in 9 ps and then to 100 K, and relaxed it. r²SCAN at 500 eV (PAW, Γ point, dipole correction) then relaxed it for up to 12 steps, towards 0.12 eV/Å. Atoms tagged 0 stayed where the potentials put them, and those tagged 2 moved as one body. The undoped stacks' and crystalline oxides' values were calculated beforehand in the DFT code, with the same PAW files. A threshold shift is the vacuum step of a blank, which is the same stack with a layer of HfO₂, less this stack's.", "check_against_measurements": "This method missed its check: for six elements, differences between mean shifts were 0.32 V off, where 0.25 was allowed and predicting no change gives 0.44. That supports a large change's direction, and not its size. The other quantities are unchecked. No measured shift was compared for Ca. No measured shift was compared for U.", "limits": "There is no silicon channel, gate metal or fixed charge, and the layer was put at the interface by hand. The potentials have no explicit long-range electrostatics. PET-MAD's energies favour large dipoles more than r²SCAN's do, so it probably exaggerates differences between layers. The slab's free faces can set its gap. The melt's height is fixed by an assumed volume for each oxide, which the added thickness mostly repeats.", "note": "This is one small glass. Its step scatters from glass to glass by 0.6 to 1.2 V, depending on the layer, so only the mean of many is a prediction. A state's shares are as the DFT code divides it among the atoms, and another division would give other shares.", "zero_of_the_shifts": "The blank only adds HfO₂ to HfO₂, which should shift nothing, yet its vacuum step lies 0.26 ± 0.05 V from that of the stack with no layer, for an unknown cause. So the zero of these shifts is unsure by about that much, and those from the blank were mostly more negative than the measured ones.", "threshold_shift_of_all_cells_V": {"mean": -0.321, "standard_error": 0.074, "cells": 124, "mean_from_the_stack_with_no_layer": -0.041}, "r2SCAN": {"vacuum_step_hafnia_less_silica_eV": -1.625, "slab_gap_eV": 0.653, "highest_filled_state_shares": {"O": 0.94, "Si": 0.04, "Hf": 0.0, "U": 0.0, "Ca": 0.02}, "lowest_empty_state_shares": {"O": 0.12, "Si": 0.0, "Hf": 0.0, "U": 0.87, "Ca": 0.0}, "threshold_shift_V": 0.032, "largest_force_left_eV_per_angstrom": 0.073, "dopants": {"Ca": {"effective_coordination_number": 5.21, "oxygen_bond_angstrom": 2.365, "share_of_its_oxygens_on_Si": 0.45, "share_of_its_oxygens_on_Hf": 0.35}, "U": {"effective_coordination_number": 4.43, "oxygen_bond_angstrom": 2.008, "share_of_its_oxygens_on_Si": 0.2, "share_of_its_oxygens_on_Hf": 0.6}}, "Si_O_Si_bridges": 43, "oxygens_on_one_Si": 11, "O_O_bonds": 0}, "structure_from_the_learned_potentials": {"cell_angstrom": [10.5, 10.5, 30.0], "elements": "O O O Si O O Si O O Si Si Si O O Si Si O Si O Si O Si Si Si O O Si O Si O O O Si Si O O Si O O Si O O Si O O O O O O O O O O Si O Si Si O O Si O O O O O O O O Si O O O O O O O Hf Hf Hf Hf Hf Hf O Hf O Hf O O O O Hf O Hf O O O Hf O O Hf O O O O O O Hf Hf O O O O Hf Hf O O O O O O O O O O Hf O O O O O Hf Hf Hf Hf O Hf O Hf O O O O O Hf O U O Ca O O U O O O O U Ca U O Ca O O O Ca O O O O", "tags": "100100001000001110111101111100100010100001000010111100110001100001110101211222212111111212221122221122111111212121212111212221212211222212121221111111111111111111111111", "positions_angstrom": [[9.856, 0.447, 13.761], [1.394, 6.51, 7.606], [8.62, 4.161, 5.349], [0.19, 6.654, 11.315], [8.257, 10.079, 8.889], [5.277, 7.773, 5.821], [3.845, 8.242, 6.389], [9.301, 0.424, 6.787], [4.139, 6.266, 9.994], [4.896, 7.31, 9.099], [1.675, 0.043, 8.974], [8.517, 4.153, 8.477], [9.757, 8.275, 7.52], [2.667, 0.768, 7.938], [8.046, 10.162, 10.488], [7.03, 2.435, 11.233], [5.656, 2.424, 12.236], [6.628, 7.547, 6.675], [0.644, 7.862, 12.336], [1.981, 0.664, 11.969], [4.057, 2.222, 10.138], [6.207, 8.052, 11.482], [4.367, 3.67, 6.392], [1.616, 3.544, 17.401], [9.505, 10.487, 11.148], [9.317, 6.009, 11.874], [7.916, 5.44, 11.232], [4.997, 9.853, 15.087], [2.022, 5.938, 6.224], [6.277, 7.185, 8.242], [5.272, 8.511, 10.192], [3.202, 4.806, 6.257], [3.911, 0.792, 6.927], [8.727, 9.536, 7.438], [6.488, 2.862, 9.704], [3.847, 7.892, 7.993], [9.701, 1.121, 12.281], [3.892, 2.138, 5.969], [4.679, 3.568, 7.981], [0.535, 7.675, 8.327], [0.061, 2.708, 6.518], [8.462, 2.148, 12.223], [7.195, 4.681, 6.019], [7.486, 8.92, 6.607], [1.434, 8.998, 8.571], [0.747, 5.16, 5.507], [9.095, 5.134, 16.881], [3.81, 9.864, 6.146], [0.044, 7.194, 9.799], [6.986, 0.806, 10.817], [5.232, 8.199, 12.726], [3.332, 1.383, 12.49], [7.202, 4.192, 7.557], [10.064, 4.243, 6.168], [6.752, 6.521, 11.359], [2.304, 5.071, 12.654], [5.148, 2.332, 8.91], [7.341, 6.294, 5.958], [0.371, 0.977, 8.773], [4.124, 2.588, 11.716], [2.185, 10.487, 10.513], [2.702, 7.331, 5.634], [9.688, 4.899, 7.62], [8.979, 2.593, 8.594], [5.714, 4.137, 5.541], [1.49, 5.668, 11.326], [3.366, 3.931, 12.151], [8.377, 5.064, 9.749], [9.943, 1.676, 7.642], [3.583, 7.273, 19.378], [5.21, 1.019, 7.923], [1.948, 9.986, 13.084], [9.91, 0.845, 24.651], [3.022, 3.952, 16.767], [6.416, 4.502, 21.051], [1.16, 3.238, 22.635], [2.913, 4.656, 23.116], [1.16, 1.993, 24.223], [8.166, 7.238, 24.226], [10.254, 1.395, 15.644], [6.412, 4.657, 23.116], [6.606, 0.497, 19.203], [7.29, 4.084, 11.815], [7.965, 3.213, 20.587], [9.639, 7.563, 14.569], [2.912, 0.569, 19.116], [4.626, 6.889, 16.788], [8.172, 8.487, 22.644], [8.732, 6.516, 20.238], [1.162, 5.766, 22.836], [9.913, 9.902, 23.129], [1.164, 8.488, 22.643], [7.987, 3.207, 17.038], [8.558, 2.353, 15.292], [9.916, 8.534, 24.606], [2.912, 8.536, 24.599], [8.162, 1.991, 24.221], [2.91, 3.288, 24.591], [4.88, 4.238, 18.674], [4.773, 2.942, 16.874], [9.911, 3.287, 24.596], [4.661, 0.518, 22.832], [9.966, 4.074, 20.819], [6.392, 3.993, 16.174], [8.15, 4.074, 18.851], [0.618, 1.306, 20.347], [5.043, 6.281, 18.501], [1.339, 3.248, 20.395], [4.664, 5.77, 22.828], [3.781, 1.149, 17.262], [6.409, 3.287, 24.587], [6.433, 9.679, 20.998], [2.91, 9.904, 23.125], [4.582, 8.657, 20.501], [2.917, 6.093, 24.644], [10.495, 7.32, 18.299], [8.164, 0.514, 22.837], [9.727, 9.492, 20.862], [6.526, 1.849, 17.68], [2.884, 4.489, 20.99], [2.911, 0.848, 24.647], [3.236, 2.066, 20.38], [1.159, 0.516, 22.838], [4.659, 3.244, 22.633], [6.411, 9.905, 23.124], [8.445, 1.339, 19.949], [6.413, 6.094, 24.644], [6.115, 2.034, 20.401], [8.167, 3.238, 22.635], [8.164, 5.767, 22.832], [8.025, 8.263, 20.483], [4.665, 3.477, 20.56], [4.66, 1.994, 24.217], [4.665, 7.24, 24.222], [9.912, 6.092, 24.648], [9.913, 4.653, 23.121], [6.209, 7.464, 19.657], [1.163, 7.239, 24.227], [3.026, 9.84, 20.884], [6.414, 8.536, 24.596], [1.062, 4.562, 18.623], [4.663, 8.492, 22.64], [6.409, 0.847, 24.645], [9.763, 5.65, 18.792], [1.387, 9.919, 18.456], [0.488, 8.871, 14.249], [0.722, 1.683, 11.991], [4.356, 7.513, 14.688], [1.116, 4.525, 13.612], [10.485, 9.843, 15.913], [3.517, 0.407, 15.112], [8.724, 4.772, 14.228], [4.78, 10.076, 19.013], [7.603, 8.857, 11.313], [1.167, 6.27, 15.81], [10.246, 5.347, 15.048], [6.888, 3.29, 14.019], [10.013, 0.125, 19.172], [1.7, 2.258, 18.388], [3.235, 7.688, 11.464], [4.69, 2.171, 15.01], [8.089, 9.549, 18.811], [1.837, 1.298, 15.168], [1.988, 7.759, 17.571], [9.505, 1.427, 17.538], [2.455, 8.926, 15.388], [3.101, 6.318, 13.271], [0.492, 3.331, 16.23]]}, "structure_after_r2SCAN": {"cell_angstrom": [10.5, 10.5, 30.0], "elements": "O O O Si O O Si O O Si Si Si O O Si Si O Si O Si O Si Si Si O O Si O Si O O O Si Si O O Si O O Si O O Si O O O O O O O O O O Si O Si Si O O Si O O O O O O O O Si O O O O O O O Hf Hf Hf Hf Hf Hf O Hf O Hf O O O O Hf O Hf O O O Hf O O Hf O O O O O O Hf Hf O O O O Hf Hf O O O O O O O O O O Hf O O O O O Hf Hf Hf Hf O Hf O Hf O O O O O Hf O U O Ca O O U O O O O U Ca U O Ca O O O Ca O O O O", "tags": "100100001000001110111101111100100010100001000010111100110001100001110101211222212111111212221122221122111111212121212111212221212211222212121221111111111111111111111111", "positions_angstrom": [[9.86, 0.202, 13.808], [1.394, 6.51, 7.606], [8.62, 4.161, 5.349], [0.188, 6.57, 11.298], [8.257, 10.079, 8.889], [5.277, 7.773, 5.821], [3.845, 8.242, 6.389], [9.301, 0.424, 6.787], [4.15, 6.235, 9.97], [4.896, 7.31, 9.099], [1.675, 0.043, 8.974], [8.517, 4.153, 8.477], [9.757, 8.275, 7.52], [2.667, 0.768, 7.938], [8.034, 10.094, 10.485], [7.022, 2.351, 11.255], [5.64, 2.374, 12.251], [6.628, 7.547, 6.675], [0.65, 7.784, 12.322], [1.966, 0.58, 12.009], [4.049, 2.206, 10.142], [6.213, 7.958, 11.511], [4.367, 3.67, 6.392], [1.542, 3.248, 17.497], [9.491, 10.403, 11.16], [9.33, 5.925, 11.893], [7.927, 5.355, 11.253], [4.966, 9.699, 15.121], [2.022, 5.938, 6.224], [6.277, 7.185, 8.242], [5.268, 8.461, 10.241], [3.202, 4.806, 6.257], [3.911, 0.792, 6.927], [8.727, 9.536, 7.438], [6.489, 2.808, 9.729], [3.847, 7.892, 7.993], [9.669, 0.963, 12.358], [3.892, 2.138, 5.969], [4.679, 3.568, 7.981], [0.535, 7.675, 8.327], [0.061, 2.708, 6.518], [8.404, 1.961, 12.37], [7.195, 4.681, 6.019], [7.486, 8.92, 6.607], [1.434, 8.998, 8.571], [0.747, 5.16, 5.507], [9.066, 4.943, 16.954], [3.81, 9.864, 6.146], [0.062, 7.148, 9.8], [6.975, 0.733, 10.834], [5.241, 8.081, 12.766], [3.32, 1.316, 12.506], [7.202, 4.192, 7.557], [10.064, 4.243, 6.168], [6.75, 6.419, 11.424], [2.274, 4.982, 12.694], [5.148, 2.332, 8.91], [7.341, 6.294, 5.958], [0.371, 0.977, 8.773], [4.107, 2.525, 11.727], [2.157, 10.477, 10.525], [2.702, 7.331, 5.634], [9.688, 4.899, 7.62], [8.979, 2.593, 8.594], [5.714, 4.137, 5.541], [1.474, 5.57, 11.357], [3.347, 3.86, 12.195], [8.363, 5.063, 9.749], [9.943, 1.676, 7.642], [3.524, 7.004, 19.511], [5.21, 1.019, 7.923], [1.983, 9.86, 13.094], [9.84, 0.585, 24.754], [2.949, 3.673, 16.876], [6.358, 4.255, 21.14], [1.091, 2.978, 22.738], [2.844, 4.396, 23.219], [1.091, 1.733, 24.325], [8.097, 6.978, 24.329], [10.205, 1.13, 15.728], [6.343, 4.397, 23.218], [6.548, 0.262, 19.305], [7.385, 3.961, 11.828], [7.91, 2.979, 20.687], [9.664, 7.367, 14.524], [2.865, 0.314, 19.181], [4.477, 6.705, 16.892], [8.102, 8.227, 22.746], [8.656, 6.273, 20.299], [1.093, 5.506, 22.938], [9.844, 9.642, 23.232], [1.095, 8.227, 22.745], [7.942, 2.989, 17.105], [8.508, 2.072, 15.387], [9.847, 8.274, 24.708], [2.842, 8.276, 24.702], [8.092, 1.731, 24.324], [2.841, 3.028, 24.694], [4.83, 4.014, 18.767], [4.736, 2.717, 16.974], [9.842, 3.027, 24.699], [4.592, 0.257, 22.935], [9.911, 3.833, 20.932], [6.366, 3.778, 16.257], [8.158, 3.79, 18.93], [0.552, 1.022, 20.451], [4.966, 6.062, 18.582], [1.282, 2.99, 20.506], [4.594, 5.51, 22.93], [3.753, 0.911, 17.298], [6.34, 3.027, 24.689], [6.363, 9.439, 21.094], [2.841, 9.644, 23.228], [4.514, 8.421, 20.605], [2.847, 5.833, 24.747], [10.518, 7.045, 18.402], [8.095, 0.254, 22.939], [9.67, 9.222, 20.953], [6.486, 1.632, 17.782], [2.815, 4.228, 21.085], [2.842, 0.587, 24.75], [3.182, 1.83, 20.419], [1.09, 0.255, 22.94], [4.59, 2.984, 22.735], [6.342, 9.645, 23.227], [8.407, 1.099, 20.031], [6.344, 5.834, 24.746], [6.065, 1.793, 20.493], [8.098, 2.978, 22.737], [8.095, 5.507, 22.935], [7.939, 8.002, 20.597], [4.606, 3.236, 20.659], [4.591, 1.733, 24.319], [4.596, 6.98, 24.325], [9.843, 5.832, 24.751], [9.844, 4.393, 23.223], [6.143, 7.238, 19.722], [1.094, 6.979, 24.33], [2.972, 9.603, 20.963], [6.345, 8.276, 24.699], [0.999, 4.255, 18.728], [4.594, 8.232, 22.743], [6.34, 0.587, 24.748], [9.736, 5.406, 18.893], [1.339, 9.66, 18.528], [0.534, 8.674, 14.257], [0.681, 1.564, 12.114], [4.392, 7.357, 14.741], [1.091, 4.425, 13.664], [10.468, 9.549, 15.939], [3.482, 0.248, 15.134], [8.716, 4.55, 14.32], [4.732, 9.837, 19.094], [7.599, 8.769, 11.295], [1.136, 6.132, 15.858], [10.222, 5.176, 15.13], [6.912, 3.062, 14.067], [9.958, -0.154, 19.274], [1.609, 1.94, 18.449], [3.26, 7.589, 11.483], [4.656, 1.99, 15.086], [8.036, 9.292, 18.925], [1.774, 1.1, 15.225], [1.984, 7.537, 17.649], [9.474, 1.079, 17.621], [2.446, 8.762, 15.378], [3.046, 6.238, 13.329], [0.393, 3.08, 16.336]]}, "run_times": ["melt and quench of 2 cells with the learned potential PET-MAD, 64 runs (168 atoms): 3,967 to 7,503 s each on 4 vCPUs (AMD EPYC).", "r²SCAN relaxation, 128 runs (168 atoms): 435 to 2,648 s each on 16 vCPUs (AMD EPYC, Intel Xeon).", "HSE06 single point, 4 runs (168 atoms): 721 to 2,052 s each on 16 vCPUs (AMD EPYC, Intel Xeon)."]}